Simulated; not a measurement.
{"material": "amorphous Si₆₁H₃₄C₅ at 2.059 g/cm³", "family": "covalent amorphous films", "design": {"base": "Si", "second": "H", "second_percent": 34, "third": "C", "third_percent": 5, "fourth": null, "fourth_percent": 0, "packing": 95}, "nominal_atomic_percent": {"C": 5.0, "H": 34.0, "Si": 61.0}, "method": "Learned potentials (NEPs) cooled 6 melts of about 130 atoms (starting temperature 2200 to 2400 K) at 4.8 to 21 K/ps, at the design's density. Of several coolings of each, the amorphous one of lowest energy was annealed by the learned potential PET-MAD. The amorphous ones were 6 from NEP89. r²SCAN+rVV10 then relaxed each glass's atoms at 0 K. Springs hindered gas molecules from forming while it was hot, and where there is Si they also hinder any O from bonding to C or H. The density is an input. So fast a quench leaves far more dangling bonds than a real film has, and the composition may really crystallise or unmix. VASP then calculated the cells in r²SCAN+rVV10 at one k-point, without spin. A cell counts as relaxed if no force is over 0.15 eV/Å. A learned potential proposes how the ions follow a strain or a field, and directions in which it slides are pinned. That can leave one cell's modulus a fifth too high. The moduli are Voigt's averages, an upper bound. Neighbours are counted within 0.4 Å of the sum of their covalent radii but not across four-membered rings, and their means are over the atoms other than hydrogen. The mean bond length averages each kind of bond's median, and leaves out bonds to hydrogen. The formation energy is from the elements' crystals and molecules, whose runs had their own cutoff and k-meshes, with no correction. The electrons' responses are plain r²SCAN's. The spectrum is of independent electrons on a finer mesh, with the empty bands raised by HSE06's shift. The index is at 633 nm, from ε∞ in a finite field, with that spectrum's dispersion. A defect's absorption can pull a cell's index below √ε∞.", "check_against_measurements": {"summary": "Against measurements on deposited films, at their measured densities, this method's mean error, and its root-mean-square error in a change, were: Young's modulus 15% high and 31% (9 cases, and 4 with no value); index 31% high and 76% (10 cases, and 7 with no value); dielectric constant κ 4% low and 23% (13 cases, and 1 with no value). Over amorphous materials of all sorts, they were 1% high and 2% for 50 bond lengths, and 1% high and 13% for 53 coordination numbers. The index did no better than predicting no change. No formation energy or thermal conductivity was compared.", "properties": {"Young's modulus": {"bar": "missed, with an error in a change of 31%, against a bar of 22% and 143% for predicting no change", "least_change_taken_as_resolved": "37%"}, "dielectric constant κ": {"bar": "missed, with an error in a change of 23%, against a bar of 15% and 40% for predicting no change", "least_change_taken_as_resolved": "27%"}, "mean bond length": {"bar": "missed, with an error in a change of 2.7% among films, against a bar of 2% and 22% for predicting no change", "least_change_taken_as_resolved": "4%"}, "mean coordination number": {"bar": "missed, with an error in a change of 13% (15% among films), against a bar of 10% and 69% for predicting no change", "least_change_taken_as_resolved": "17%"}}, "failed": {"refractive index": "an error in a change of 76%, against a bar of 3.5% and 18% for predicting no change"}}, "caution": "Some of these results are doubtful; see the notes after them.", "density_g_per_cm3": {"mean": 2.059, "standard_error": 0.0, "cells": 6}, "youngs_modulus_gpa": {"mean": 81.038, "standard_error": 2.226, "cells": 6}, "refractive_index": {"mean": 3.587, "standard_error": 0.008, "cells": 3}, "static_dielectric_constant": {"mean": 14.679, "standard_error": 0.796, "cells": 3}, "mean_coordination": {"mean": 3.982, "standard_error": 0.007, "cells": 6}, "mean_bond_length_angstrom": {"mean": 2.329, "standard_error": 0.003, "cells": 6}, "formation_energy_ev_per_atom": {"mean": 0.14, "standard_error": 0.007, "cells": 6}, "pressure_gpa": {"mean": 2.874, "standard_error": 0.281, "cells": 6}, "reuss_lower_bound_on_youngs_modulus_gpa": 77.342, "neighbours": {"C": {"C": {"number": 0.308, "median_distance_angstrom": 1.513}, "H": {"number": 3.538, "median_distance_angstrom": 1.091}, "Si": {"number": 0.154, "median_distance_angstrom": 1.874}}, "H": {"C": {"number": 0.523, "median_distance_angstrom": 1.091}, "Si": {"number": 0.481, "median_distance_angstrom": 1.484}}, "Si": {"H": {"number": 0.268, "median_distance_angstrom": 1.484}, "Si": {"number": 3.7, "median_distance_angstrom": 2.338}}}, "notes_on_the_results": {"known_limit": "A later test found that the cells of amorphous Si₆₁H₃₄C₅ at 2.059 g/cm³ (a packing of 95) have partly unmixed. On average, Si is 96% of the atoms in a cell's richer half and 38% in the other, where a random mix would give about 68% and 54%. The means over the cells may therefore depend on their size, and needn't be a uniform film's. ", "remarks": ["Cell 3 gave no response to a field. Its ε∞ was very uneven or far too large, as a level in the gap can make it, and is left out.", "Cell 1's response to a field is kept, but is doubtful. Its gap in r²SCAN is under 0.25 eV on the spectrum's finer mesh, and defect levels often inflate such a cell's ε∞, which here is 13.9.", "Where a cell's gap on that mesh is over 0.25 eV, ε∞ is 12.0, 10.8.", "The cells together hold free molecules, which a real film might lose: 6 C2H6, 21 CH4.", "HSE06's highest filled and lowest empty levels at Γ, which may be a defect's, lie 0.50, 0.67, 0.47, 0.64 eV apart in the cells. It puts the six levels on each side of the gap 0.37 eV further apart, on average, than r²SCAN does.", "The cells' own indices are 3.586, 3.601, 3.587.", "These cells' mean spectrum absorbs at the index's wavelength (α is about 100,000 cm⁻¹), so that figure is the real part."]}, "run_times": ["melt and quenches on learned NEPs in LAMMPS, and an anneal on PET-MAD-S 1.6, 6 runs (129 to 130 atoms): 3,305 to 3,348 s each on 4 vCPUs (Intel Xeon).", "r²SCAN+rVV10 relaxation in VASP, 6 runs (129 to 130 atoms): 515 to 1,838 s each on 16 vCPUs (AMD EPYC, Intel Xeon).", "r²SCAN response to a field in VASP, 4 runs (129 to 130 atoms): 1,172 to 4,075 s each on 16 vCPUs (AMD EPYC, Intel Xeon).", "r²SCAN+rVV10 force constants in VASP, 4 runs (129 to 130 atoms): 828 to 1,260 s each on 16 vCPUs (AMD EPYC).", "r²SCAN+rVV10 elastic constants in VASP, 6 runs (129 to 130 atoms): 975 to 1,448 s each on 16 vCPUs (AMD EPYC, Intel Xeon).", "HSE06 levels in VASP, 4 runs (129 to 130 atoms): 92 to 150 s each on 16 vCPUs (AMD EPYC, Intel Xeon).", "r²SCAN optical spectrum in VASP, 4 runs (129 to 130 atoms): 490 to 722 s each on 16 vCPUs (AMD EPYC)."]}